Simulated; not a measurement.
{"formula": "NaTcO4", "space_group": "I4_1/a", "property": "Bader charges", "method": {"name": "r²SCAN, with Bader's analysis of the density", "program": "our DFT code", "known_error": "In our tests on over 100 crystals, our DFT code's and VASP's mean charges of an element differed by 0.01 e in the median, and by about 0.3 e at most, in perchlorates, where our DFT code's match a calculation with all the electrons."}, "notes": ["A Bader charge is not an oxidation state: in a salt it's usually smaller, and in an alloy it also counts how the atoms share the space.", "Our own script averages the atoms' charges, and gives any maximum of the density on a bond between two like atoms of a non-metal or metalloid to those atoms.", "The remaining notes are on the crystal's structure and ground state.", "The gap in r²SCAN is typically 20 to 30% too narrow, by our tests."], "caution": "The crystal's structure or ground state is in some doubt; see the notes after the results.", "values": {"mean_charges_e": {"Na": 0.92, "Tc": 2.63, "O": -0.89}, "mean_basin_volumes_Å3": {"Na": 8.8, "Tc": 9.9, "O": 15.8}}, "structure": {"origin_choice": 2, "cell": {"a": 5.305, "c": 11.659}, "sites": [["Na", "4a", 0, 0.25, 0.125], ["Tc", "4b", 0, 0.25, 0.625], ["O", "16f", 0.133, 0.0177, 0.7078]], "relaxed_in": "r²SCAN", "starting_structure": "a calculated one from the Open Quantum Materials Database"}, "ground_state": {"method": "r²SCAN", "program": "our DFT code", "energy_above_hull_meV_per_atom": 0, "magnetic_order": "none"}, "notes_on_the_results": {"notes": ["The remaining notes are on the crystal's structure and ground state.", "Learned potentials relaxed some other structures of this formula and put them higher, and DFT didn't calculate them, so one may still be lower."]}, "run_times": {"this_property": ["Our DFT code, r²SCAN single point with Bader charges (12 atoms, 245 k-points): 13 s on 4 vCPUs (AMD EPYC)."]}}